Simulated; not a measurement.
{"formula": "Nb2FeB2", "space_group": "P4/mbm", "property": "surface energy and work function", "of": {"face": "(1 0 0)", "termination": "half a plane of Fe, with B at 0.64 Å beneath it as cut"}, "method": {"name": "r²SCAN on a slab", "program": "dft", "known_error": "In our r²SCAN tests on four faces of Fe and Ni, work functions were 0.25 to 1.0 eV too low, and Fe's mean surface energy matched measurement; other magnets' are untested."}, "notes": ["The slab was started in the crystal's magnetic order, and no other was tried at the face.", "The surface stress is rough: in our test on one face of a metal, it went from 0.8 to 1.9 N/m with the mesh and the thickness.", "The moments are sizes, for each element's outermost atoms, however deep those lie. Each is within a sphere whose radius is about 0.4 of its atom's shortest bond, so a change in that bond at the face changes the value by that alone.", "The cut leaves half of one plane on each side, and a face that ends in a whole plane can have very different values.", "The slab is bare and stoichiometric. A learned potential (PET-OMat) chose its cut and starting positions, from which r²SCAN relaxed it. A reconstruction may have been missed, and no other thickness was tried.", "The remaining notes are on the crystal's structure and ground state.", "r²SCAN puts the magnetic metals Cr, Fe and Co too low in energy beside many of their compounds, so one that has been made can seem unstable, most of all where that element is among its competing phases.", "r²SCAN can give a metal moments that are too large, or that the real one lacks, and can choose the wrong order."], "values": {"surface_energy_J_per_m2": 3.32, "work_function_eV": 4.33, "tensile_surface_stress_averaged_over_directions_N_per_m": 2.3, "outer_atoms_move_out_from_slab_middle_A": {"Fe": -0.12}, "moment_within_spheres_of_topmost_atoms_μB": {"Fe": 2.82}, "their_moment_within_spheres_in_the_crystal_μB": {"Fe": 2.34}}, "structure": {"cell": {"a": 5.914, "c": 3.268}, "sites": [["Nb", "4g", 0.1812, 0.6812, 0], ["Fe", "2b", 0, 0, 0.5], ["B", "4h", 0.3925, 0.8925, 0.5]], "relaxed_in": "r²SCAN", "starting_structure": "a calculated one from the Materials Project", "slab": {"atoms": 40, "thickness_A": 11.8, "surface_cell": {"a": 6.76, "b": 6.76, "gamma": 57.9}}}, "ground_state": {"method": "r²SCAN", "program": "dft", "energy_above_hull_meV_per_atom": 19, "magnetic_order": "antiferromagnetic"}, "notes_on_the_results": {"notes": ["The cut breaks 20.7 Nb–B (2.40 Å), 20.7 Nb–Fe (2.72 Å), 15.5 Nb–Nb (3.03 to 3.07 Å), 10.3 Fe–B (2.41 Å) and 5.2 B–B (1.80 Å) bonds per nm², for the two new faces together.", "Another cut of this face gives 3.26 J/m², as the mean of its two sides."]}, "run_times": {"this_property": ["The learned potential PET-OMat, first guess at the structure, which DFT may not use (10 atoms): 9 s on 4 vCPUs (AMD EPYC).", "The learned potential PET-OMat, screening and relaxations of candidate slabs, 3 runs (at most 96 atoms): from 35 s (1 face) to 2.0 min (11 faces) on 16 vCPUs (AMD EPYC), summing to 3.4 min.", "r²SCAN relaxation in a fixed cell, 5 runs (spin-polarised, cell with vacuum): from 59 s (20 atoms, 84 k-points, 6 steps) to 4.2 min (60 atoms, 30 k-points, 6 steps) on 16 vCPUs (AMD EPYC), summing to 10 min.", "r²SCAN single point, 10 runs (spin-polarised): from 37 s (10 atoms, 1,870 k-points) to 4.0 min (60 atoms, 63 k-points, cell with vacuum) on 16 vCPUs (AMD EPYC), summing to 16 min.", "Together these used 8.0 vCPU-hours.", "These runs were for 5 cuts of its faces together."]}}